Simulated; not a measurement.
{"formula": "RbZnNiCl6", "space_group": "C2", "property": "band gap", "method": {"name": "HSE06, without phonons or spin–orbit coupling", "program": "dft", "known_error": "In our tests on 44 magnetic insulators of 3d metals, HSE06 missed the measured gap, mostly an edge of absorption, by 0.7 eV on average, and was usually too wide."}, "notes": ["Whether the gap is direct is judged in the zone of the magnetic cell, which is twice as large as the crystal's primitive cell and folds its bands.", "HSE06 can hold up moments and open a false gap in a compound that is really a metal, as many with one d electron or a mixed valence are.", "The remaining notes are on the crystal's structure and ground state.", "r²SCAN+U+rVV10 can choose the wrong magnetic order, or give one to a crystal that really has none."], "structure": {"cell": {"a": 6.37, "b": 10.29, "c": 7.334, "beta": 93.06}, "sites": [["Rb", "2a", 0, 0, 0], ["Zn", "2b", 0, 0.3251, 0.5], ["Ni", "2b", 0, 0.6736, 0.5], ["Cl", "4c", 0.1362, 0.5143, 0.6797], ["Cl", "4c", 0.1756, 0.8216, 0.6774], ["Cl", "4c", 0.1963, 0.1881, 0.6991]], "relaxed_in": "r²SCAN+U+rVV10 (U = 2.4 eV on Ni)", "starting_structure": "a calculated one from the Alexandria database"}, "values": {"band_gap_eV": 1.5, "gap_type": "direct", "least_direct_gap_eV": 1.5, "sizes_of_the_largest_moments_within_atomic_spheres_μB": {"Ni": 1.08}}, "ground_state": {"method": "r²SCAN+U+rVV10", "program": "dft", "energy_above_hull_meV_per_atom": 112, "band_gap_eV": 0.51, "magnetic_order": "antiferromagnetic"}, "run_times": {"this_property": ["HSE06 single point with band energies (18 atoms, 24 k-points, bands at 6 k-points, spin-polarised): 1.9 min on 32 vCPUs (Intel Xeon)."]}}